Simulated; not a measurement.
{"formula": "Ba4Au3Ge20", "space_group": "Pm-3n", "property": "sound speeds, the Debye temperature, and rough estimates of the thermal conductivity", "method": {"name": "Christoffel's equation for sound, starting from the crystal as relaxed in r²SCAN+D4", "program": "dft", "in_general": "The elastic constants, from strained cells in the ground state's own method, give the speeds and the Debye temperature. Cahill's model gives the conductivity of a glass, and Slack's formula a rough one for the crystal, with no scattering calculated and the anharmonicity guessed from Poisson's ratio. In our test on 51 measured crystals, with r²SCAN's elastic constants, Slack's was typically off by a factor of 2.6, either way. The ground state's own program gives the stresses. Our own scripts fit the elastic constants to them, and apply the published formulas."}, "values": {"longitudinal_sound_speed_of_a_polycrystal_in_km/s": null, "shear_sound_speed_of_a_polycrystal_in_km/s": null, "Debye_mean_of_the_sound_speeds_in_km/s": null, "highest_sound_speed_in_any_direction_in_km/s": null, "lowest_sound_speed_in_any_direction_in_km/s": null, "acoustic_impedance_of_a_polycrystal_in_MRayl": null, "Debye_temperature_from_the_elastic_constants_in_K": null, "least_lattice_thermal_conductivity_at_300_K_by_Cahill's_model_in_W/(m_K)": null, "lattice_thermal_conductivity_at_300_K_by_Slack's_formula_in_W/(m_K)": null}, "structure": {"cell": {"a": 10.801}, "sites": [["Ba", "2a", 0, 0, 0], ["Ba", "6c", 0.25, 0, 0.5], ["Au", "6d", 0.25, 0.5, 0], ["Ge", "16i", 0.1833, 0.1833, 0.1833], ["Ge", "24k", 0, 0.1169, 0.3084]], "relaxed_in": "r²SCAN+D4", "starting_structure": "a calculated one from the Materials Project"}, "notes_on_the_results": {"notes": ["Sound, from the elastic constants by the DFT code's r²SCAN+D4: not settled. By the program dftd4, D4's coefficients change steeply with the strain, as they do at a step in that term, so the stresses give no reliable elastic constants."]}, "run_times": {"this_calculation": ["r²SCAN+D4 relaxation in a fixed cell for the elastic constants (54 atoms, 7×7×7 k-mesh, 13 steps): 34 min on 32 vCPUs (AMD EPYC).", "r²SCAN+D4 relaxation in a fixed cell for the elastic constants, 2 runs (54 atoms, 7×7×7 k-mesh): 2.7 min (2 steps) and 3.8 h (7 steps) on 16 vCPUs.", "r²SCAN+D4 single point for the elastic constants (54 atoms, 7×7×7 k-mesh): 71 s on 16 vCPUs (AMD EPYC).", "dftd4, D4 dispersion coefficients under strain (54 atoms): 1 s on 4 vCPUs (Intel Xeon).", "Together these used 80 vCPU-hours."]}}